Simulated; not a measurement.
{"formula": "Ni7Pt", "space_group": "Fm-3m", "property": "plasma frequency and Fermi velocity", "method": {"name": "r²SCAN", "program": "The DFT code and BoltzTraP2 26.3.1", "known_error": "In our tests on 28 metals, its plasma frequencies missed the measured ones by 13% in the median and were mostly too high, most of all in the magnets Fe and FeSn, at 1.7 and 2.6 times the measured."}, "notes": ["BoltzTraP2 interpolated the bands from 1240 irreducible k-points. The sums over the Fermi surface are at 300 K, without spin–orbit coupling. The plasma frequency is Drude's, unscreened. All electrons are taken to have one mean free path λ, which isn't calculated. Correlations that make electrons heavier are left out.", "These are the figures of the magnetic order that is given, and can change much with that order.", "The remaining notes are on the crystal's structure and ground state.", "r²SCAN can give a metal moments that are too large, or that the real one lacks, and can choose the wrong order."], "values": {"plasma_frequency_eV": 6.18, "rms_fermi_velocity_1e5_m_per_s": 3.91, "resistivity_times_mean_free_path_1e-16_ohm_m2": 6.28, "spin_polarisation_of_current_percent": 23}, "structure": {"cell": {"a": 7.119}, "sites": [["Ni", "4a", 0, 0, 0], ["Ni", "24d", 0, 0.25, 0.25], ["Pt", "4b", 0.5, 0.5, 0.5]], "relaxed_in": "r²SCAN", "starting_structure": "a calculated one from the Alexandria database"}, "ground_state": {"method": "r²SCAN", "program": "dft", "energy_above_hull_meV_per_atom": 10, "magnetic_order": "ferromagnetic"}, "notes_on_the_results": {"notes": ["The mean plasma frequency is 4.85 eV for the majority spin and 3.84 eV for the minority spin, which add in squares. In these sums the two spins have 0.15 and 0.93 states per eV and atom, with root-mean-square velocities of 8.19 and 2.62 × 10⁵ m/s. With one relaxation time, the current's spin polarisation is 23%, in favour of the majority spin."]}, "run_times": {"this_property": ["r²SCAN single point with band energies, 2 runs (8 atoms, 1,024 k-points, spin-polarised): 13 s (bands at 35 k-points) and 16 s (bands at 84 k-points) on 4 vCPUs (AMD EPYC).", "r²SCAN single point with band energies, 10 runs (8 atoms, 1,024 k-points, spin-polarised): from 11 s (bands at 195 k-points) to 18 s (bands at 320 k-points) on 16 vCPUs (AMD EPYC), summing to 2.5 min.", "BoltzTraP2, band interpolation and Boltzmann transport, 5 runs (8 atoms, 22 bands): from 46 s (84 irreducible k-points) to 66 s (1,240 irreducible k-points) on 4 vCPUs, summing to 4.7 min.", "Together these used 60 vCPU-minutes."]}}